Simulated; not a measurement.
{"formula": "Sr3VBr8", "space_group": "C222", "property": "effective masses", "method": {"name": "r²SCAN+U+rVV10 without spin–orbit coupling or phonons, as the bare bands' conductivity masses, averaged over each edge's carriers at 300 K", "program": "The DFT code and BoltzTraP2 26.3.1"}, "notes": ["A carrier's mass is the harmonic mean over directions.", "The distance to the next band is the least at one k-point, among the states within 0.1 eV of the edge.", "A density-of-states mass is that of one band with both spins which would hold as many carriers.", "The moments are held in their order, which a real crystal may have lost at 300 K. Another order, even of nearly the same energy, can halve or double a heavy mass.", "These masses can depend strongly on the U, and with the same U two codes differed by a quarter in one of our tests. Real carriers in such a crystal may hop as small polarons, which are left out.", "Coordinates of k are in the reciprocal axes of the conventional cell.", "The remaining notes are on the crystal's structure and ground state.", "In our tests on five chlorides and bromides, the gap in r²SCAN with a U was up to 1.5 eV too narrow.", "r²SCAN+U+rVV10 can choose the wrong magnetic order, or give one to a crystal that really has none."], "caution": "Some of these results are doubtful; see the notes after them.", "structure": {"cell": {"a": 8.471, "b": 12.27, "c": 8.454}, "sites": [["Sr", "2a", 0, 0, 0], ["Sr", "4k", 0.25, 0.25, 0.7429], ["V", "2d", 0, 0, 0.5], ["Br", "4g", 0, 0.2469, 0], ["Br", "4h", 0, 0.2172, 0.5], ["Br", "8l", 0.2288, 0.0024, 0.7229]], "relaxed_in": "r²SCAN+U+rVV10 (U = 1 eV on V)", "starting_structure": "a calculated one from the Alexandria database"}, "values": {"electron_mass_mₑ": 3.3, "electron_masses_by_direction_mₑ": {"along c": 2.0, "along a": 2.6, "along b": 48}, "electron_density_of_states_mass_mₑ": 3.1, "effective_density_of_conduction_states_at_300_K_per_cm3": 1.4e+20, "conduction_bottom_at": "near k = (0.47, 0, 0.5)", "distance_to_the_next_conduction_band_of_its_spin_eV": 0.09, "distance_to_the_conduction_bottom_of_the_other_spin_eV": 0.46, "hole_mass_mₑ": 17, "hole_masses_by_direction_mₑ": {"along b": 11, "along a": 16, "along c": 36}, "hole_density_of_states_mass_mₑ": 8.7, "effective_density_of_valence_states_at_300_K_per_cm3": 6.4e+20, "valence_top_at": "zone-boundary point k = (0, 1, 0.5)", "distance_to_the_next_valence_band_of_its_spin_eV": 0.0, "distance_to_the_valence_top_of_the_other_spin_eV": 1.54}, "ground_state": {"method": "r²SCAN+U+rVV10", "program": "dft", "energy_above_hull_meV_per_atom": 90, "magnetic_order": "ferromagnetic", "kind_of_order_is_decided_in_this_method": false}, "notes_on_the_results": {"notes": ["The remaining notes are on the crystal's structure and ground state.", "The magnetic order is undecided, since the lowest states are too close to rank with confidence. The spins lie 7.5 Å or more apart and hardly couple, so they would be paramagnetic at all but the lowest temperatures.", "The gap depends on the order: in r²SCAN+U+rVV10 and on the same k-points, another state, with opposed spins and no net moment, has a gap that is 0.15 eV wider."], "on_the_method": {"known_error": "We have no test on magnets or on bands as narrow as its electrons' and holes', whose masses depend strongly on the functional and the U, and whose real carriers often hop as small polarons."}}, "run_times": {"this_property": ["r²SCAN+U+rVV10 single point with band energies, 6 runs (12 atoms, 128 k-points, spin-polarised): from 21 s (bands at 1 k-point) to 2.0 min (bands at 320 k-points) on 16 vCPUs (Intel Xeon), summing to 7.2 min.", "BoltzTraP2, band interpolation and Boltzmann transport (12 atoms, 7 bands, 299 irreducible k-points): 4 s on 4 vCPUs (AMD EPYC).", "Together these used 1.9 vCPU-hours."]}}